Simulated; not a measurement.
{"formula": "Sr3AsN", "space_group": "C2/m", "property": "orbital make-up of the electronic states", "method": {"name": "r²SCAN+rVV10, with Löwdin's projections of the states", "program": "our DFT code", "known_error": "In our tests on 61 crystals, our DFT code and VASP agreed within 0.05 eV on a centre and 1 point on a share nine times in ten, but another choice of orbitals often changes a share by 10 to 60% of itself, and typically moves a centre by 0.1 eV, or by 0.3 for an early metal's d and 0.7 for a metal's p."}, "notes": ["Our DFT code projects the states on free atoms' orbitals, made orthogonal by Löwdin's method, and our own script averages over energy, so counts and shares are approximate.", "A shell's centre is the mean energy of the middle 80% of its filled states, over all its element's atoms, and its marks are the means around their 10% and 90% points. Its count includes its share of the bonds, so a formally empty shell has one too.", "What a shell has below the lowest energy that is counted, as in the 2s bands of N, O and F, is left out, so its count can be short.", "Energies are from the valence-band top, and states are counted down to −12 eV, or −17 for As 4s. A shell may have gaps between its marks, so its centre is a mean and needn't be a level. Weight in a distant band can pull a mark far out, and the centre too.", "The shares of the highest filled and the lowest empty state are means over any states that are degenerate with them. Those within 0.3 eV can differ, since a flatter band nearby can outweigh that state.", "The empty d shell of Sr is projected on for the shares, and not for the counts.", "The d shell of Sr is wide enough to take in part of the neighbours' states, so its weight in the filled states can be too high."], "caution": "Some of these results are doubtful; see the notes after them.", "structure": {"cell": {"a": 12.061, "b": 6.931, "c": 6.308, "beta": 97.14}, "sites": [["Sr", "4i", 0.1613, 0, 0.307], ["Sr", "8j", 0.0802, 0.2403, 0.7799], ["As", "4i", 0.3341, 0, 0.7576], ["N", "2a", 0, 0, 0], ["N", "2c", 0, 0, 0.5]], "relaxed_in": "r²SCAN+rVV10", "starting_structure": "a calculated one from the Alexandria database"}, "values": {"filled_shells": {"As 4s": {"electrons_per_atom": 1.8, "centre_eV": -9.6, "lower_mark_eV": -9.7, "upper_mark_eV": -9.5}, "As 4p": {"electrons_per_atom": 4.9, "centre_eV": -1.56, "lower_mark_eV": -2.5, "upper_mark_eV": -1.0}, "N 2p": {"electrons_per_atom": 4.8, "centre_eV": -1.46, "lower_mark_eV": -2.3, "upper_mark_eV": -0.8}}, "shares_within_0.3_eV_of_the_valence_band_top_percent": {"N 2p": 55, "As 4p": 31, "Sr 4d": 11, "the rest": 4}, "shares_within_0.3_eV_of_the_conduction_band_bottom_percent": {"Sr 4d": 34, "As 4s": 9, "As 4p": 4, "N 2p": 3, "the rest": 49}, "shares_of_the_highest_filled_state_percent": {"N 2p": 56, "As 4p": 38, "Sr 4d": 3, "the rest": 3}, "shares_of_the_lowest_empty_state_percent": {"Sr 4d": 28, "As 4s": 12, "the rest": 60}}, "ground_state": {"method": "r²SCAN+rVV10", "program": "our DFT code", "energy_above_hull_meV_per_atom": 55, "magnetic_order": "none"}, "notes_on_the_results": {"notes": ["The rest of the states lies in shells that aren't named, such as most elements' outer s, or in no orbital, as between the atoms. At the conduction-band bottom it is so large that the named shells are a poor description. Most metals' empty p shells aren't projected on, so their neighbours' counts and shares take in part of that weight.", "The remaining notes are on the crystal's structure and ground state.", "The crystal's relaxation began in space group P-1 with 10 atoms in the primitive cell, and ended within 0.03 Å of the higher symmetry of space group C2/m.", "The crystal lies 55 meV per atom above another structure of this formula, one built by analogy with a form of Ca₃AsN, in space group Pnma.", "At its size, the gap in r²SCAN+rVV10 is typically 20 to 40% too narrow, by our tests, and can be under half the real one."]}, "run_times": {"this_property": ["Our DFT code, r²SCAN+rVV10 single point with density of states, 2 runs (10 atoms, 5×5×5 k-mesh, 900-point k-mesh for the density of states): 47 s each on 16 vCPUs (AMD EPYC).", "Of these, the runs added for the analysis of the shells (methods run: r²SCAN+rVV10) used 13 vCPU-minutes.", "Of these, the runs added for the analysis of the band edges (methods run: r²SCAN+rVV10) used 13 vCPU-minutes.", "A calculation may also rest on runs that weren't added for it."]}}